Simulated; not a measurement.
{"formula": "Ag2HgSiSe4", "space_group": "I-42m", "property": "electronic permittivity and Born charges", "method": {"name": "HSE06 perturbation theory, with the ions held, on the structure from r²SCAN+rVV10", "program": "dft", "known_error": "In our tests of HSE06 on 19 crystals without moments, the electronic permittivity was typically 2% from the measured one, and at worst 35% too low."}, "notes": ["The structure's stability wasn't tested in HSE06.", "The remaining notes are on the crystal's structure and ground state.", "The ground state's two gaps alone don't show whether spin–orbit coupling has inverted the bands.", "r²SCAN+rVV10 puts Cu's and Ag's filled d levels too high, so such a compound's gap is typically 0.6 to 1.1 eV too narrow, and can close."], "caution": "Some of these results are doubtful; see the notes after them.", "structure": {"cell": {"a": 5.827, "c": 11.976}, "sites": [["Ag", "4d", 0, 0.5, 0.25], ["Hg", "2a", 0, 0, 0], ["Si", "2b", 0, 0, 0.5], ["Se", "8i", 0.22, 0.22, 0.3834]], "relaxed_in": "r²SCAN+rVV10", "starting_structure": "a calculated one, made by putting other elements into a structure from the Materials Project or the Crystallography Open Database and relaxing it with the learned potential PET-OMat"}, "values": {"electronic_permittivity": null, "refractive_index": null, "principal_refractive_indices": null, "birefringence": null, "reflectance_below_the_gap": null, "electronic_polarisability_Å3_per_formula_unit": null, "electronic_permittivity_tensor": null, "born_charges_e": null}, "ground_state": {"method": "r²SCAN+rVV10", "program": "dft", "energy_above_hull_meV_per_atom": 29, "magnetic_order": "none"}, "notes_on_the_results": {"notes": ["The numbers that follow are only as calculated, and are too unsure to count as results. The response to a field didn't converge with the k-points of our usual mesh, and no finer one was run.", "Electronic permittivity ε∞, with the ions held: 7.36 in the plane of a and b and 6.75 along c, with a mean of 7.16. Well below the gap and above the vibrations, the mean gives a refractive index of 2.675, and the birefringence is 0.114, with the lower index for a field along c.", "Born charges in e, as means over directions: Ag +1.22, Hg +2.84 (principal values +1.83, +3.34 and +3.34), Si +2.66 (principal values +2.09, +2.94 and +2.94), Se −1.99 (principal values −3.14, −1.57 and −1.24).", "Where the gap without exact exchange is narrow or closed, as it is here, HSE06's electronic permittivity can be far off.", "Spin–orbit coupling may invert the bands, and these values, which leave it out, could then be far off."]}, "run_times": {"this_property": ["HSE06 single point (8 atoms, 36 k-points): 65 s on 16 vCPUs (Intel Xeon).", "HSE06 DFPT permittivity and Born charges with their ground state (8 atoms, 36 k-points): 11 min on 16 vCPUs (Intel Xeon).", "Together these used 3.2 vCPU-hours."]}}